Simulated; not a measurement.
{"formula": "V3Mo2Ru", "space_group": "Cmmm", "property": "electric field gradients and quadrupole couplings", "method": {"name": "r²SCAN", "program": "dft", "known_error": "In our tests on 74 crystals, 83 quadrupole couplings of various elements lay typically 10% from the measured ones, and within 25% four times in five, though small ones can be far off."}, "caution": "Some of these results are doubtful; see the notes after them.", "values": {"sites": null}, "structure": {"cell": {"a": 4.288, "b": 12.878, "c": 6.068}, "sites": [["V", "4k", 0, 0, 0.2515], ["V", "8n", 0, 0.3327, 0.2505], ["Mo", "2b", 0.5, 0, 0], ["Mo", "2c", 0.5, 0, 0.5], ["Mo", "4i", 0, 0.1673, 0], ["Ru", "4j", 0, 0.1677, 0.5]], "relaxed_in": "r²SCAN", "starting_structure": "a calculated one from the Alexandria database"}, "ground_state": {"method": "r²SCAN", "program": "dft", "energy_above_hull_meV_per_atom": 3, "magnetic_order": "none"}, "notes_on_the_results": {"notes": ["The gradients are for atoms at rest. Vzz is the tensor's principal value of largest size, in 10²¹ V/m², and η its asymmetry. C_Q is the size of eQVzz/h, for ⁵¹V, which has spin 7/2 and Q = −52 mb (Stone, IAEA, INDC(NDS)-0833, 2021). A site's number counts its element's sites in the structure's order. None is given as a value, since a gradient at V didn't settle.", "The gradient at V1 didn't settle, since its Vzz of about +0.30 changes by 0.14 on a coarser mesh of k-points.", "The gradient at V2 didn't settle, since its Vzz of about −0.32 changes by 0.15 on a coarser mesh of k-points.", "Vzz at other sites: Mo1 +0.65 (with η = 0.98, so of unsure sign), Mo2 −4.82, Mo3 +4.98, Ru −2.38.", "At another element's site that isn't called unsure, a coarser mesh of k-points may change the gradient by up to a quarter, or by 0.04 × 10²¹ V/m² where it is small."]}, "run_times": {"this_property": ["r²SCAN single point with electric field gradients (12 atoms, 1,050 k-points): 15 s on 16 vCPUs (AMD EPYC).", "r²SCAN single point with electric field gradients (12 atoms, 540 k-points): 33 s on 4 vCPUs (AMD EPYC).", "Together these used 6.2 vCPU-minutes."]}}